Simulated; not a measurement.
{"formula": "Cu3Pt3S8", "space_group": "R-3m", "property": "Bader charges", "method": {"name": "r²SCAN, with Bader's analysis of the density", "program": "our DFT code", "known_error": "In our tests on over 100 crystals, our DFT code's and VASP's mean charges of an element differed by 0.01 e in the median, and by about 0.3 e at most, in perchlorates, where our DFT code's match a calculation with all the electrons."}, "notes": ["Sites are numbered by element in the order of the structure's list, and are given only where an element's atoms differ by 0.05 e or more.", "A Bader charge is not an oxidation state: in a salt it's usually smaller, and in an alloy it also counts how the atoms share the space.", "Our own script averages the atoms' charges, and gives any maximum of the density on a bond between two like atoms of a non-metal or metalloid to those atoms.", "Electrons between the atoms, as in an electride, count as an atom's unless the density has a maximum there.", "The values leave out spin–orbit coupling.", "The remaining notes are on the crystal's structure and ground state.", "r²SCAN can give a metal moments that are too large, or that the real one lacks, and can choose the wrong order."], "values": {"mean_charges_e": {"Cu": 0.61, "Pt": 0.55, "S": -0.43}, "charges_of_unlike_sites_e": {"Cu1": 0.73, "Cu2": 0.55, "S1": -0.3, "S2": -0.48}, "mean_basin_volumes_Å3": {"Cu": 13.3, "Pt": 15.7, "S": 20.7}}, "structure": {"cell": {"a": 7.082, "c": 17.467}, "sites": [["Cu", "3a", 0, 0, 0], ["Cu", "6c", 0, 0, 0.4141], ["Pt", "9d", 0.5, 0, 0.5], ["S", "6c", 0, 0, 0.2375], ["S", "18h", 0.1536, 0.8464, 0.0886]], "relaxed_in": "r²SCAN", "starting_structure": "a calculated one from the Alexandria database"}, "ground_state": {"method": "r²SCAN", "program": "our DFT code", "energy_above_hull_meV_per_atom": 8, "magnetic_order": "antiferromagnetic"}, "run_times": {"this_property": ["Our DFT code, r²SCAN single point with Bader charges (28 atoms, 196 k-points, spin-polarised): 57 s on 16 vCPUs (AMD EPYC)."]}}